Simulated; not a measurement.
{"formula": "Sr3VN3", "space_group": "Cmcm", "property": "effective masses", "method": {"name": "r²SCAN without spin–orbit coupling or phonons, as the bare bands' conductivity masses, averaged over each edge's carriers at 300 K", "program": "The DFT code and BoltzTraP2 26.3.1"}, "notes": ["A carrier's mass is the harmonic mean over directions.", "The distance to the next band is the least at one k-point, among the states within 0.1 eV of the edge.", "Values are capped at 50 mₑ. A heavier mass is only rough, and the interpolation's noise can make it far too light.", "Coordinates of k are in the reciprocal axes of the conventional cell."], "caution": "Some of these results are doubtful; see the notes after them.", "values": {"electron_mass_mₑ": 1.1, "electron_masses_by_direction_mₑ": {"along c": 0.68, "along b": 0.94, "along a": 4.0}, "electron_density_of_states_mass_mₑ": 1.4, "effective_density_of_conduction_states_at_300_K_per_cm3": 4e+19, "conduction_bottom_at": "Γ", "distance_to_the_next_conduction_band_eV": 0.13, "hole_mass_mₑ": 3.3, "hole_masses_by_direction_mₑ": {"along c": 1.1, "along a": "over 50", "along b": "over 50"}, "hole_density_of_states_mass_mₑ": 10, "effective_density_of_valence_states_at_300_K_per_cm3": 8.5e+20, "valence_top_at": "zone-boundary point k = (0, 1, 0.5)", "distance_to_the_next_valence_band_eV": 0.0}, "structure": {"cell": {"a": 8.889, "b": 10.87, "c": 5.413}, "sites": [["Sr", "4c", 0, 0.1093, 0.25], ["Sr", "8g", 0.208, 0.384, 0.25], ["V", "4c", 0, 0.7012, 0.25], ["N", "4c", 0, 0.8691, 0.25], ["N", "8g", 0.1833, 0.6292, 0.25]], "relaxed_in": "r²SCAN", "starting_structure": "a calculated one from the Open Quantum Materials Database"}, "ground_state": {"method": "r²SCAN", "program": "dft", "energy_above_hull_meV_per_atom": 65, "magnetic_order": "none"}, "notes_on_the_results": {"notes": ["Holes, whose edge lies at the zone-boundary point k = (0, 1, 0.5): 1.13 mₑ along c, 66 along a and 74 along b, with a harmonic mean of 3.29. Their density-of-states mass, with all bands and valleys, is 10.4 mₑ. Two bands meet at the edge, to within 5 meV.", "The gap of these bands, 1.06 eV, is well under HSE06's with spin–orbit coupling, 1.82, so their edges may be other states than the real ones, or have other shapes.", "The remaining notes are on the crystal's structure and ground state.", "At its size, the gap in r²SCAN is typically 20 to 40% too narrow, by our tests, and can be under half the real one."], "on_the_method": {"known_error": "We have no test on bands as narrow as its holes', whose masses depend strongly on the functional, and whose real carriers often hop as small polarons."}}, "run_times": {"this_property": ["r²SCAN single point with band energies (14 atoms, 48 k-points, bands at 45 k-points): 15 s on 4 vCPUs (AMD EPYC).", "r²SCAN single point with band energies, 4 runs (14 atoms, 48 k-points): from 9 s (bands at 252 k-points) to 16 s (bands at 320 k-points) on 16 vCPUs (AMD EPYC), summing to 54 s.", "BoltzTraP2, band interpolation and Boltzmann transport (14 atoms, 4 bands, 485 irreducible k-points): 4 s on 4 vCPUs (Intel Xeon).", "Together these used 16 vCPU-minutes."]}}